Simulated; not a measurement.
{"formula": "AuSnF6", "space_group": "P-1", "property": "Bader charges", "method": {"name": "r²SCAN+rVV10, with Bader's analysis of the density", "program": "our DFT code", "known_error": "In our tests on over 100 crystals, our DFT code's and VASP's mean charges of an element differed by 0.01 e in the median, and by about 0.3 e at most, in perchlorates, where our DFT code's match a calculation with all the electrons."}, "notes": ["A Bader charge is not an oxidation state: in a salt it's usually smaller, and in an alloy it also counts how the atoms share the space.", "Our own script averages the atoms' charges, and gives any maximum of the density on a bond between two like atoms of a non-metal or metalloid to those atoms.", "The values leave out spin–orbit coupling.", "The remaining notes are on the crystal's structure and ground state.", "Without a U, the gap in r²SCAN+rVV10 of a compound with moments on an open d shell can be several times too narrow.", "With spin–orbit coupling a gap in r²SCAN+rVV10 is usually too narrow, so it needn't be nearer the real one than the gap without.", "r²SCAN+rVV10 can choose the wrong magnetic order, or give one to a crystal that really has none."], "values": {"mean_charges_e": {"Au": 1.3, "Sn": 2.83, "F": -0.69}, "mean_basin_volumes_Å3": {"Au": 18.7, "Sn": 9.4, "F": 14.4}}, "structure": {"cell": {"a": 5.107, "b": 4.966, "c": 5.602, "alpha": 69.22, "beta": 86.57, "gamma": 60.28}, "sites": [["Au", "1a", 0, 0, 0], ["Sn", "1f", 0.5, 0, 0.5], ["F", "2i", 0.1342, 0.129, 0.2741], ["F", "2i", 0.2233, 0.2114, 0.7306], ["F", "2i", 0.4745, 0.4145, 0.285]], "relaxed_in": "r²SCAN+rVV10", "starting_structure": "a calculated one from the Alexandria database"}, "ground_state": {"method": "r²SCAN+rVV10", "program": "our DFT code", "energy_above_hull_meV_per_atom": 29, "magnetic_order": "antiferromagnetic"}, "run_times": {"this_property": ["Our DFT code, r²SCAN+rVV10 single point with Bader charges (16 atoms, 189 k-points, spin-polarised): 45 s on 16 vCPUs (AMD EPYC)."]}}